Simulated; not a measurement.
{"formula": "YNiGa4", "space_group": "Cmcm", "property": "vacancy", "of": {"defect": "Ga vacancy", "site": ["Ga", "4c", 0, 0.5717, 0.25], "charge": 0}, "method": {"name": "r²SCAN supercell, relaxed in a fixed cell", "program": "dft", "known_error": "In 25 pure metals the vacancy's energy was 0.3 eV from the measured one on average and up to 1.1 eV off; no alloy or metallic compound was checked, and of magnetic compounds only two oxides, whose O vacancies were 0.3 and 0.9 eV too high."}, "notes": ["It is in a supercell of 48 atoms that repeats every 9.7 Å.", "In the compound the chemical potential of Ga is at most its element's, and wherever it is lower, the vacancy costs less by as much.", "An element's sites are numbered in the order in which the structure lists them."], "structure": {"cell": {"a": 4.06, "b": 15.184, "c": 6.543}, "sites": [["Y", "4c", 0, 0.3815, 0.25], ["Ni", "4c", 0, 0.7242, 0.25], ["Ga", "4a", 0, 0, 0], ["Ga", "4c", 0, 0.5717, 0.25], ["Ga", "8f", 0, 0.1865, 0.0524]], "relaxed_in": "r²SCAN", "starting_structure": "a calculated one from the Materials Project"}, "values": {"formation_energy_with_its_atom_put_in_its_element_eV": 0.92, "the_same_with_no_atom_moved_eV": 1.02, "element_as": "α-Ga (space group Cmce)", "change_of_net_moment_muB": 0.0}, "ground_state": {"method": "r²SCAN", "program": "dft", "energy_above_hull_meV_per_atom": 8, "magnetic_order": "none"}, "notes_on_the_results": {"notes": ["Of the sites that DFT relaxed, the cheapest is Ga2.", "Relaxing moves the nearest atom, Ni, by 0.04 Å inwards.", "A learned potential (PET-OMat) gave DFT its first guesses, and found no other low minimum by pushing the atoms around this vacancy. Also relaxed: Ga1, 0.01 eV higher (its largest move is Ga's 0.13 Å); Ga3, 0.61 eV higher (its largest move is Ga's 0.21 Å). Part of that comparison is only on the relaxation's coarser k-points."]}, "run_times": {"this_property": ["The learned potential PET-OMat, relaxations of a supercell with a vacancy (47 atoms, 3 defect positions): 59 s on 16 vCPUs (AMD EPYC).", "r²SCAN relaxation in a fixed cell, 4 runs (24 k-points, 4 steps): from 41 s (48 atoms) to 86 s (47 atoms) on 16 vCPUs, summing to 3.6 min.", "r²SCAN single point, 6 runs (47 atoms): from 55 s (24 k-points, spin-polarised) to 2.7 min (192 k-points) on 16 vCPUs, summing to 9.7 min.", "r²SCAN single point, 7 runs: from 23 s (12 atoms, 96 k-points) to 8.0 min (47 atoms, 24 k-points, spin-polarised) on 4 vCPUs, summing to 19 min.", "Together these used 5.1 vCPU-hours.", "Its runs, timed or not, include those on the perfect crystal, but not any shared ones behind its element's energy."]}}